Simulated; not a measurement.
{"formula": "Zr3Zn", "space_group": "Pmma", "property": "orbital make-up of the electronic states", "method": {"name": "r²SCAN, with Löwdin's projections of the states", "program": "our DFT code", "known_error": "In our tests on 61 crystals, our DFT code and VASP agreed within 0.05 eV on a centre and 1 point on a share nine times in ten, but another choice of orbitals often changes a share by 10 to 60% of itself, and typically moves a centre by 0.1 eV, or by 0.3 for an early metal's d and 0.7 for a metal's p."}, "notes": ["Our DFT code projects the states on free atoms' orbitals, made orthogonal by Löwdin's method, and our own script averages over energy, so counts and shares are approximate.", "A shell's centre is the mean energy of the middle 80% of its filled states, over all its element's atoms, and its marks are the means around their 10% and 90% points. Its count includes its share of the bonds, so a formally empty shell has one too.", "In our tests against measurement (in arXiv:1505.05245 and arXiv:2007.11150), r²SCAN put the d states of Zn and Cd 1.6 to 3.2 eV too high.", "Energies are from the Fermi level, and states are counted down to −17 eV. A shell may have gaps between its marks, so its centre is a mean and needn't be a level. Weight in a distant band can pull a mark far out, and the centre too.", "Densities of states are of both spins, and are converged to about 5%, except beside narrow peaks and in dips. Those at the Fermi level are averaged over about 0.1 eV, so beside a steep edge they take in its tail.", "The rest of the states lies in shells that aren't named, such as most elements' outer s, or in no orbital, as between the atoms. Most metals' empty p shells aren't projected on, so their neighbours' counts and shares take in part of that weight."], "structure": {"cell": {"a": 4.593, "b": 3.746, "c": 9.684}, "sites": [["Zr", "2e", 0.25, 0, 0.1132], ["Zr", "2e", 0.25, 0, 0.6607], ["Zr", "2f", 0.25, 0.5, 0.3903], ["Zn", "2f", 0.25, 0.5, 0.8815]], "relaxed_in": "r²SCAN", "starting_structure": "a calculated one from the Alexandria database"}, "values": {"filled_shells": {"Zr 4d": {"electrons_per_atom": 3.3, "centre_eV": -1.39, "lower_mark_eV": -3.3, "upper_mark_eV": -0.3}, "Zn 3d": {"electrons_per_atom": 9.9, "centre_eV": -7.09, "lower_mark_eV": -7.2, "upper_mark_eV": -7.0}}, "states_at_the_fermi_level_per_eV_per_atom": 0.73, "mean_states_per_eV_per_atom_in_ranges_from_the_fermi_level": {"−1.5 to 0 eV": 1.1, "−0.3 to 0 eV": 0.87, "0 to 0.3 eV": 0.77, "0 to 1.5 eV": 0.9}, "shares_at_the_fermi_level_percent": {"Zr 4d": 81, "the rest": 19}, "states_at_the_fermi_level_per_eV_per_atom_of_its_element": {"Zr 4d": 0.78, "Zn 3d": 0.01}}, "ground_state": {"method": "r²SCAN", "program": "our DFT code", "energy_above_hull_meV_per_atom": 59, "magnetic_order": "none"}, "notes_on_the_results": {"notes": ["Within 1.5 eV of the Fermi level the density of states, per eV and atom and averaged over about 0.1 eV, is highest (1.42) at −0.65 eV. It stays above half of that from −1.68 to +1.13 eV, which reaches beyond those 1.5 eV. Within 1.5 eV of the Fermi level it is lowest (0.66) at +1.20 eV.", "The remaining notes are on the crystal's structure and ground state.", "Started from a learned potential's guess instead, DFT relaxes the crystal into another form, with space group Pmma and 21.00 Å³ per atom, which is 11 meV per atom lower.", "Another structure of this formula, one built by analogy with a form of MgZr₃, in space group Pm-3m, lies 24 meV per atom below the crystal."]}, "run_times": {"this_property": ["Our DFT code, r²SCAN single point with density of states (8 atoms, 320 k-points, 1,764-point k-mesh for the density of states): 33 s on 16 vCPUs (Intel Xeon)."]}}